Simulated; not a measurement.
{"series": "dissociative adsorption, as the site's atoms change (reaction: SbH₃(g) → SbH₂* + H*; crystal: Ge; face: (001)-2×1; cover of the other sites: none; site: neighbouring atoms of two dimers in one row)", "what_changes": "the site's atoms", "about": "These values are gathered from the members' own records, and the series may have further members that aren't given here. A pair of members is compared in the methods that have both. The methods disagree on it if two put it in opposite orders, each by more than any stated margin, and it's otherwise too close to tell if one is within that margin. Signs are counted likewise. A percentage is null where the mean size is within the margin. Agreement between methods doesn't show that they're right.", "quantities": [{"quantity": "the barrier from the lowest earlier minimum on the surface to the saddle, in eV", "methods_and_checks": ["Plane-wave PAW DFT on slabs in the DFT code, with no zero-point terms. A learned potential proposed the structures, r²SCAN+rVV10 converged them, and any other method is a single point on those. This sort of step missed our check against measurements. Against 3 measured activation energies of hydrides' and HCl's sticking on Si(001) and Ge(001), with zero-point terms added and the lowest of our mechanisms for each, r²SCAN+rVV10 was off by 0.33 eV on average (98% of their mean size), and too low in each. On the same structures the error was 0.26 eV (77%) in HSE06-D3(BJ), 0.21 eV (62%) in rev-vdW-DF2, 0.19 eV (57%) in RPBE. An apparent activation energy of sticking is only a rough measure of the saddle's energy from the gas. RPBE has no dispersion term, so can put a state that dispersion binds, as it does a large adsorbed molecule, far too high. The methods' agreement is therefore also counted without it."], "members": [{"member": "at neighbouring atoms of two dimers in one row (bare Ge and bare Ge)", "note": "Its own record lists a doubt.", "r²SCAN+rVV10": 0.32, "HSE06-D3(BJ)": 0.38, "rev-vdW-DF2": 0.35, "RPBE": 0.38}, {"member": "at neighbouring atoms of two dimers in one row (bare Ge and bare Sn)", "note": "Its own record lists a doubt. In its lowest product a fragment is also bonded to a further atom of the surface, and other members may have missed such a form. Its reaction energy is for the product in which SbH₂ goes to the Sn atom and H to the Ge atom, and its other values are for a path on which SbH₂ goes to the Ge atom and H to the Sn atom.", "r²SCAN+rVV10": 0.42, "HSE06-D3(BJ)": 0.53, "rev-vdW-DF2": 0.45, "RPBE": 0.49}], "agreement": {"margin": 0.03, "all methods but RPBE": {"on_each_member's_sign": {"agree": 2, "disagree": 0}, "on_each_pair's_order": {"agree": 1, "disagree": 0}}, "all methods": {"on_each_member's_sign": {"agree": 2, "disagree": 0}, "on_each_pair's_order": {"agree": 1, "disagree": 0}}, "HSE06-D3(BJ) against r²SCAN+rVV10": {"on_each_member's_sign": {"agree": 2, "disagree": 0}, "on_each_pair's_order": {"agree": 1, "disagree": 0}, "mean_difference": 0.085, "mean_absolute_difference_as_percent_of_the_mean_size": 23.0, "mean_absolute_difference_in_changes_between_members_as_percent_of_their_mean_size": 50.0}, "rev-vdW-DF2 against r²SCAN+rVV10": {"on_each_member's_sign": {"agree": 2, "disagree": 0}, "on_each_pair's_order": {"agree": 1, "disagree": 0}, "mean_difference": 0.03, "mean_absolute_difference_as_percent_of_the_mean_size": 8.1, "mean_absolute_difference_in_changes_between_members_as_percent_of_their_mean_size": 0.0}, "RPBE against r²SCAN+rVV10": {"on_each_member's_sign": {"agree": 2, "disagree": 0}, "on_each_pair's_order": {"agree": 1, "disagree": 0}, "mean_difference": 0.065, "mean_absolute_difference_as_percent_of_the_mean_size": 17.6, "mean_absolute_difference_in_changes_between_members_as_percent_of_their_mean_size": 10.0}}}, {"quantity": "the largest rise on the whole way from the reactants to the products, any desorption included, in eV", "methods_and_checks": ["Plane-wave PAW DFT on slabs in the DFT code, with no zero-point terms. A learned potential proposed the structures, r²SCAN+rVV10 converged them, and any other method is a single point on those. This sort of step missed our check against measurements. Against 3 measured activation energies of hydrides' and HCl's sticking on Si(001) and Ge(001), with zero-point terms added and the lowest of our mechanisms for each, r²SCAN+rVV10 was off by 0.33 eV on average (98% of their mean size), and too low in each. On the same structures the error was 0.26 eV (77%) in HSE06-D3(BJ), 0.21 eV (62%) in rev-vdW-DF2, 0.19 eV (57%) in RPBE. An apparent activation energy of sticking is only a rough measure of the saddle's energy from the gas. RPBE has no dispersion term, so can put a state that dispersion binds, as it does a large adsorbed molecule, far too high. The methods' agreement is therefore also counted without it."], "members": [{"member": "at neighbouring atoms of two dimers in one row (bare Ge and bare Ge)", "note": "Its own record lists a doubt.", "r²SCAN+rVV10": 0.32, "HSE06-D3(BJ)": 0.38, "rev-vdW-DF2": 0.35, "RPBE": 0.38}, {"member": "at neighbouring atoms of two dimers in one row (bare Ge and bare Sn)", "note": "Its own record lists a doubt. In its lowest product a fragment is also bonded to a further atom of the surface, and other members may have missed such a form. Its reaction energy is for the product in which SbH₂ goes to the Sn atom and H to the Ge atom, and its other values are for a path on which SbH₂ goes to the Ge atom and H to the Sn atom.", "r²SCAN+rVV10": 0.42, "HSE06-D3(BJ)": 0.53, "rev-vdW-DF2": 0.45, "RPBE": 0.49}], "agreement": {"margin": 0.03, "all methods but RPBE": {"on_each_member's_sign": {"agree": 2, "disagree": 0}, "on_each_pair's_order": {"agree": 1, "disagree": 0}}, "all methods": {"on_each_member's_sign": {"agree": 2, "disagree": 0}, "on_each_pair's_order": {"agree": 1, "disagree": 0}}, "HSE06-D3(BJ) against r²SCAN+rVV10": {"on_each_member's_sign": {"agree": 2, "disagree": 0}, "on_each_pair's_order": {"agree": 1, "disagree": 0}, "mean_difference": 0.085, "mean_absolute_difference_as_percent_of_the_mean_size": 23.0, "mean_absolute_difference_in_changes_between_members_as_percent_of_their_mean_size": 50.0}, "rev-vdW-DF2 against r²SCAN+rVV10": {"on_each_member's_sign": {"agree": 2, "disagree": 0}, "on_each_pair's_order": {"agree": 1, "disagree": 0}, "mean_difference": 0.03, "mean_absolute_difference_as_percent_of_the_mean_size": 8.1, "mean_absolute_difference_in_changes_between_members_as_percent_of_their_mean_size": 0.0}, "RPBE against r²SCAN+rVV10": {"on_each_member's_sign": {"agree": 2, "disagree": 0}, "on_each_pair's_order": {"agree": 1, "disagree": 0}, "mean_difference": 0.065, "mean_absolute_difference_as_percent_of_the_mean_size": 17.6, "mean_absolute_difference_in_changes_between_members_as_percent_of_their_mean_size": 10.0}}}, {"quantity": "the saddle's energy from the gas, in eV", "methods_and_checks": ["Plane-wave PAW DFT on slabs in the DFT code, with no zero-point terms. A learned potential proposed the structures, r²SCAN+rVV10 converged them, and any other method is a single point on those. This sort of step missed our check against measurements. Against 3 measured activation energies of hydrides' and HCl's sticking on Si(001) and Ge(001), with zero-point terms added and the lowest of our mechanisms for each, r²SCAN+rVV10 was off by 0.33 eV on average (98% of their mean size), and too low in each. On the same structures the error was 0.26 eV (77%) in HSE06-D3(BJ), 0.21 eV (62%) in rev-vdW-DF2, 0.19 eV (57%) in RPBE. An apparent activation energy of sticking is only a rough measure of the saddle's energy from the gas. RPBE has no dispersion term, so can put a state that dispersion binds, as it does a large adsorbed molecule, far too high. The methods' agreement is therefore also counted without it."], "members": [{"member": "at neighbouring atoms of two dimers in one row (bare Ge and bare Ge)", "note": "Its own record lists a doubt.", "r²SCAN+rVV10": -0.51, "HSE06-D3(BJ)": -0.66, "rev-vdW-DF2": -0.29, "RPBE": 0.2}, {"member": "at neighbouring atoms of two dimers in one row (bare Ge and bare Sn)", "note": "Its own record lists a doubt. In its lowest product a fragment is also bonded to a further atom of the surface, and other members may have missed such a form. Its reaction energy is for the product in which SbH₂ goes to the Sn atom and H to the Ge atom, and its other values are for a path on which SbH₂ goes to the Ge atom and H to the Sn atom.", "r²SCAN+rVV10": -0.38, "HSE06-D3(BJ)": -0.48, "rev-vdW-DF2": -0.16, "RPBE": 0.34}], "agreement": {"margin": 0.03, "all methods but RPBE": {"on_each_member's_sign": {"agree": 2, "disagree": 0}, "on_each_pair's_order": {"agree": 1, "disagree": 0}}, "all methods": {"on_each_member's_sign": {"agree": 0, "disagree": 2}, "on_each_pair's_order": {"agree": 1, "disagree": 0}}, "HSE06-D3(BJ) against r²SCAN+rVV10": {"on_each_member's_sign": {"agree": 2, "disagree": 0}, "on_each_pair's_order": {"agree": 1, "disagree": 0}, "mean_difference": -0.125, "mean_absolute_difference_as_percent_of_the_mean_size": 28.1, "mean_absolute_difference_in_changes_between_members_as_percent_of_their_mean_size": 38.5}, "rev-vdW-DF2 against r²SCAN+rVV10": {"on_each_member's_sign": {"agree": 2, "disagree": 0}, "on_each_pair's_order": {"agree": 1, "disagree": 0}, "mean_difference": 0.22, "mean_absolute_difference_as_percent_of_the_mean_size": 49.4, "mean_absolute_difference_in_changes_between_members_as_percent_of_their_mean_size": 0.0}, "RPBE against r²SCAN+rVV10": {"on_each_member's_sign": {"agree": 0, "disagree": 2}, "on_each_pair's_order": {"agree": 1, "disagree": 0}, "mean_difference": 0.715, "mean_absolute_difference_as_percent_of_the_mean_size": 160.7, "mean_absolute_difference_in_changes_between_members_as_percent_of_their_mean_size": 7.7}}}, {"quantity": "the adsorption energy, in eV", "methods_and_checks": ["Plane-wave PAW DFT on slabs in the DFT code, with no zero-point terms. A learned potential proposed the structures, r²SCAN+rVV10 converged them, and any other method is a single point on those. This sort of step missed our check against measurements. Against 3 measured activation energies of hydrides' and HCl's sticking on Si(001) and Ge(001), with zero-point terms added and the lowest of our mechanisms for each, r²SCAN+rVV10 was off by 0.33 eV on average (98% of their mean size), and too low in each. On the same structures the error was 0.26 eV (77%) in HSE06-D3(BJ), 0.21 eV (62%) in rev-vdW-DF2, 0.19 eV (57%) in RPBE. An apparent activation energy of sticking is only a rough measure of the saddle's energy from the gas. RPBE has no dispersion term, so can put a state that dispersion binds, as it does a large adsorbed molecule, far too high. The methods' agreement is therefore also counted without it."], "members": [{"member": "at neighbouring atoms of two dimers in one row (bare Ge and bare Ge)", "note": "Its own record lists a doubt.", "r²SCAN+rVV10": -0.83, "HSE06-D3(BJ)": -1.03, "rev-vdW-DF2": -0.64, "RPBE": -0.18}, {"member": "at neighbouring atoms of two dimers in one row (bare Ge and bare Sn)", "note": "Its own record lists a doubt. In its lowest product a fragment is also bonded to a further atom of the surface, and other members may have missed such a form. Its reaction energy is for the product in which SbH₂ goes to the Sn atom and H to the Ge atom, and its other values are for a path on which SbH₂ goes to the Ge atom and H to the Sn atom.", "r²SCAN+rVV10": -0.8, "HSE06-D3(BJ)": -1.01, "rev-vdW-DF2": -0.61, "RPBE": -0.15}], "agreement": {"margin": 0.03, "all methods but RPBE": {"on_each_member's_sign": {"agree": 2, "disagree": 0}, "on_each_pair's_order": {"agree": 0, "disagree": 0, "too_close_to_tell": 1}}, "all methods": {"on_each_member's_sign": {"agree": 2, "disagree": 0}, "on_each_pair's_order": {"agree": 0, "disagree": 0, "too_close_to_tell": 1}}, "HSE06-D3(BJ) against r²SCAN+rVV10": {"on_each_member's_sign": {"agree": 2, "disagree": 0}, "on_each_pair's_order": {"agree": 0, "disagree": 0, "too_close_to_tell": 1}, "mean_difference": -0.205, "mean_absolute_difference_as_percent_of_the_mean_size": 25.2, "mean_absolute_difference_in_changes_between_members_as_percent_of_their_mean_size": null}, "rev-vdW-DF2 against r²SCAN+rVV10": {"on_each_member's_sign": {"agree": 2, "disagree": 0}, "on_each_pair's_order": {"agree": 0, "disagree": 0, "too_close_to_tell": 1}, "mean_difference": 0.19, "mean_absolute_difference_as_percent_of_the_mean_size": 23.3, "mean_absolute_difference_in_changes_between_members_as_percent_of_their_mean_size": null}, "RPBE against r²SCAN+rVV10": {"on_each_member's_sign": {"agree": 2, "disagree": 0}, "on_each_pair's_order": {"agree": 0, "disagree": 0, "too_close_to_tell": 1}, "mean_difference": 0.65, "mean_absolute_difference_as_percent_of_the_mean_size": 79.8, "mean_absolute_difference_in_changes_between_members_as_percent_of_their_mean_size": null}}}, {"quantity": "the reaction energy, in eV", "methods_and_checks": ["Plane-wave PAW DFT on slabs in the DFT code, with no zero-point terms. A learned potential proposed the structures, r²SCAN+rVV10 converged them, and any other method is a single point on those. This sort of step missed our check against measurements. Against 3 measured activation energies of hydrides' and HCl's sticking on Si(001) and Ge(001), with zero-point terms added and the lowest of our mechanisms for each, r²SCAN+rVV10 was off by 0.33 eV on average (98% of their mean size), and too low in each. On the same structures the error was 0.26 eV (77%) in HSE06-D3(BJ), 0.21 eV (62%) in rev-vdW-DF2, 0.19 eV (57%) in RPBE. An apparent activation energy of sticking is only a rough measure of the saddle's energy from the gas. RPBE has no dispersion term, so can put a state that dispersion binds, as it does a large adsorbed molecule, far too high. The methods' agreement is therefore also counted without it."], "members": [{"member": "at neighbouring atoms of two dimers in one row (bare Ge and bare Ge)", "note": "Its own record lists a doubt.", "r²SCAN+rVV10": -1.75, "HSE06-D3(BJ)": -1.85, "rev-vdW-DF2": -1.4, "RPBE": -0.94}, {"member": "at neighbouring atoms of two dimers in one row (bare Ge and bare Sn)", "note": "Its own record lists a doubt. In its lowest product a fragment is also bonded to a further atom of the surface, and other members may have missed such a form. Its reaction energy is for the product in which SbH₂ goes to the Sn atom and H to the Ge atom, and its other values are for a path on which SbH₂ goes to the Ge atom and H to the Sn atom.", "r²SCAN+rVV10": -1.58, "HSE06-D3(BJ)": -1.67, "rev-vdW-DF2": -1.27, "RPBE": -0.7}], "agreement": {"margin": 0.03, "all methods but RPBE": {"on_each_member's_sign": {"agree": 2, "disagree": 0}, "on_each_pair's_order": {"agree": 1, "disagree": 0}}, "all methods": {"on_each_member's_sign": {"agree": 2, "disagree": 0}, "on_each_pair's_order": {"agree": 1, "disagree": 0}}, "HSE06-D3(BJ) against r²SCAN+rVV10": {"on_each_member's_sign": {"agree": 2, "disagree": 0}, "on_each_pair's_order": {"agree": 1, "disagree": 0}, "mean_difference": -0.095, "mean_absolute_difference_as_percent_of_the_mean_size": 5.7, "mean_absolute_difference_in_changes_between_members_as_percent_of_their_mean_size": 5.9}, "rev-vdW-DF2 against r²SCAN+rVV10": {"on_each_member's_sign": {"agree": 2, "disagree": 0}, "on_each_pair's_order": {"agree": 1, "disagree": 0}, "mean_difference": 0.33, "mean_absolute_difference_as_percent_of_the_mean_size": 19.8, "mean_absolute_difference_in_changes_between_members_as_percent_of_their_mean_size": 23.5}, "RPBE against r²SCAN+rVV10": {"on_each_member's_sign": {"agree": 2, "disagree": 0}, "on_each_pair's_order": {"agree": 1, "disagree": 0}, "mean_difference": 0.845, "mean_absolute_difference_as_percent_of_the_mean_size": 50.8, "mean_absolute_difference_in_changes_between_members_as_percent_of_their_mean_size": 41.2}}}]}